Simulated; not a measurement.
{"material": "amorphous SiO₂/largely crystalline HfO₂ with an oxide layer of 75% Sr and 25% Eu", "family": "dipole layers between amorphous silica and largely crystalline hafnia", "design": {"dopant": "Eu", "codopant": "Sr", "share": 75}, "added_cations_1e14_per_cm2": {"Eu": 1.81, "Sr": 5.44}, "method": "Learned potentials made this structure. NEP89 quenched the two films, and PET-MAD relaxed them, and then, with every mass set to 25 u, melted the middle of the stack at 5000 K, held it at 3200 K for 4.5 ps, cooled it to 1400 K in 9 ps and then to 100 K, and relaxed it. r²SCAN in VASP at 420 eV (PAW, Γ point, dipole correction) then relaxed it for up to 12 steps, towards 0.12 eV/Å. Atoms tagged 0 stayed where the potentials put them, and those tagged 2 moved as one body. A threshold shift is the vacuum step of a blank, which is the same stack with a layer of HfO₂, less this stack's. The learned potential is poor for open 4f shells, so it melted Y in place of Eu, and only the DFT relaxation tells the two apart. There Eu is trivalent, with its 4f electrons held in the core, so their levels are left out of the gap. Our DFT code has no PAW file of Eu, Gd or Yb with 4f in the core, so VASP calculated these cells. The undoped ones are our DFT code's.", "check_against_measurements": "This method missed its check: for six elements, differences between mean shifts were 0.32 V off, where 0.25 was allowed and predicting no change gives 0.44. That supports a large change's direction, and not its size. The other quantities are unchecked. No measured shift was compared for Eu. Measured with Sr alone, in other stacks: the most negative of five caps of unknown dose (Kirsch et al., Applied Physics Letters, 2008), whose shifts were 0.25 to 0.6 V in size (Sivasubramani et al., VLSI Symposium 2007).", "limits": "There is no silicon channel, gate metal or fixed charge, and the layer was put at the interface by hand. The potentials have no explicit long-range electrostatics. PET-MAD's energies favour large dipoles more than r²SCAN's do, so it probably exaggerates differences between layers. The slab's free faces can set its gap. The melt's height is fixed by an assumed volume for each oxide, which the added thickness mostly repeats.", "note": "This is one small glass. Its step scatters from glass to glass by 0.6 to 1.2 V, depending on the layer, so only the mean of many is a prediction. A state's shares are of its weight inside VASP's PAW spheres, and another division would give other shares.", "zero_of_the_shifts": "The blank only adds HfO₂ to HfO₂, which should shift nothing, yet its vacuum step lies 0.26 ± 0.05 V from that of the stack with no layer, for an unknown cause. So the zero of these shifts is unsure by about that much, and those from the blank were mostly more negative than the measured ones.", "threshold_shift_of_all_cells_V": {"mean": -1.008, "standard_error": 0.083, "cells": 128, "mean_from_the_stack_with_no_layer": -0.743}, "r2SCAN": {"vacuum_step_hafnia_less_silica_eV": -0.256, "slab_gap_eV": 4.187, "highest_filled_state_shares": {"O": 0.91, "Si": 0.0, "Hf": 0.04, "Sr": 0.0, "Eu": 0.05}, "lowest_empty_state_shares": {"O": 0.15, "Si": 0.0, "Hf": 0.85, "Sr": 0.0, "Eu": 0.0}, "threshold_shift_V": -0.66, "largest_force_left_eV_per_angstrom": 0.095, "dopants": {"Eu": {"effective_coordination_number": 5.73, "oxygen_bond_angstrom": 2.335, "share_of_its_oxygens_on_Si": 0.64, "share_of_its_oxygens_on_Hf": 0.45}, "Sr": {"effective_coordination_number": 5.52, "oxygen_bond_angstrom": 2.592, "share_of_its_oxygens_on_Si": 0.62, "share_of_its_oxygens_on_Hf": 0.52}}, "Si_O_Si_bridges": 39, "oxygens_on_one_Si": 18, "O_O_bonds": 0}, "structure_from_the_learned_potentials": {"cell_angstrom": [10.5, 10.5, 30.0], "elements": "O O O O O O O O O O Si O O Si O Si O Si Si Si O O Si O Si Si O O O O O O O O O Si Si Si Si O O O O Si Si Si Si O O O O O O Si O Si Si Si O Si Si O O O Si O O O O O O O O O Hf O O Hf O O O O Hf Hf O Hf Hf O O O O O O O Hf Hf Hf O O O Hf O O O O Hf O O O O O Hf Hf O O O O Hf O O O Hf Hf O O Hf Hf O O O Hf O Hf O O Hf Hf O Hf O Hf O O O Sr Sr O O Sr O O O O O O O Eu Sr Sr Eu Sr", "tags": "11111101011001100110110011000111111010000000110010101101010001010100000021221212222211112112111112211221111222121222221121212211222221111121221111111111111111111", "positions_angstrom": [[1.87, 6.011, 12.307], [4.753, 7.99, 14.496], [9.652, 9.474, 16.313], [2.052, 9.607, 12.968], [9.671, 5.906, 11.552], [3.901, 2.627, 17.383], [4.453, 9.65, 7.14], [10.115, 0.067, 13.847], [8.537, 1.467, 6.691], [8.007, 7.228, 10.175], [3.39, 5.427, 12.028], [7.376, 3.233, 5.378], [0.946, 4.693, 7.38], [3.672, 2.147, 15.758], [5.547, 0.295, 10.99], [6.876, 3.673, 9.301], [5.668, 2.308, 6.903], [8.863, 2.683, 16.604], [1.887, 3.037, 10.915], [7.638, 4.477, 6.419], [7.586, 4.638, 10.388], [6.995, 2.118, 9.73], [7.037, 1.801, 6.163], [3.736, 7.984, 9.199], [0.446, 9.566, 12.835], [9.761, 10.059, 9.914], [4.227, 7.091, 6.792], [0.634, 2.072, 6.971], [2.06, 8.692, 7.273], [8.24, 9.73, 10.365], [4.238, 5.6, 13.387], [4.233, 6.286, 10.971], [8.941, 1.833, 17.983], [0.124, 10.111, 11.285], [0.002, 8.089, 13.318], [10.15, 5.696, 7.404], [7.456, 8.456, 11.039], [1.544, 3.213, 7.709], [5.978, 0.838, 9.55], [6.539, 0.26, 5.786], [0.088, 8.867, 9.105], [5.784, 6.479, 8.768], [7.687, 3.846, 7.917], [4.573, 2.698, 8.029], [5.17, 6.418, 14.484], [4.972, 7.216, 9.944], [0.469, 8.68, 7.523], [9.09, 5.178, 6.278], [5.844, 8.317, 10.709], [5.279, 3.87, 8.944], [7.63, 8.364, 12.604], [10.352, 9.984, 6.748], [3.168, 4.018, 11.27], [9.056, 10.457, 15.156], [9.738, 0.863, 8.878], [0.413, 5.225, 12.388], [5.798, 6.813, 7.161], [8.706, 5.818, 10.256], [4.536, 1.378, 8.985], [9.944, 0.983, 7.278], [3.575, 8.362, 7.61], [6.764, 6.13, 14.463], [6.461, 5.6, 6.332], [2.137, 1.65, 11.581], [6.073, 9.755, 7.003], [3.131, 3.563, 15.201], [9.519, 5.755, 8.897], [6.605, 8.215, 6.851], [3.15, 3.108, 7.368], [6.627, 10.364, 8.418], [1.504, 2.949, 9.297], [10.481, 7.232, 7.006], [4.693, 1.288, 22.805], [10.098, 5.122, 20.918], [1.19, 8.009, 24.194], [1.188, 9.262, 22.611], [8.245, 9.813, 18.95], [6.439, 5.424, 23.094], [4.535, 0.166, 18.719], [1.193, 6.537, 22.806], [6.439, 4.049, 24.564], [8.187, 9.264, 22.611], [9.94, 5.426, 23.094], [4.692, 2.757, 24.196], [1.36, 10.192, 18.936], [1.256, 4.046, 20.302], [0.082, 5.448, 17.093], [6.309, 5.46, 20.905], [8.19, 6.54, 22.804], [3.386, 6.628, 18.192], [1.493, 4.629, 18.447], [1.193, 4.011, 22.614], [6.492, 0.096, 20.935], [7.047, 7.689, 17.314], [2.781, 0.8, 17.932], [1.128, 0.79, 20.562], [3.359, 4.817, 17.052], [2.942, 1.609, 24.622], [2.94, 4.05, 24.572], [4.748, 1.128, 15.164], [8.214, 5.029, 20.18], [9.935, 1.611, 24.621], [2.942, 6.861, 24.622], [8.525, 7.207, 19.8], [1.811, 5.852, 16.153], [8.903, 8.187, 17.68], [5.063, 4.904, 18.554], [6.44, 9.301, 24.569], [8.191, 1.292, 22.796], [4.69, 6.539, 22.803], [3.017, 0.238, 21.079], [9.938, 0.175, 23.095], [4.538, 6.319, 19.931], [6.439, 6.858, 24.621], [9.94, 6.86, 24.62], [4.696, 9.264, 22.609], [4.687, 4.012, 22.613], [2.94, 0.175, 23.094], [3.29, 8.138, 20.152], [4.788, 5.729, 15.937], [1.189, 1.287, 22.811], [4.639, 9.656, 20.459], [4.692, 8.008, 24.194], [9.757, 0.044, 20.982], [2.94, 9.302, 24.563], [8.19, 2.759, 24.19], [7.754, 8.791, 20.57], [7.474, 3.041, 20.073], [8.19, 4.016, 22.608], [6.445, 1.608, 24.619], [8.189, 8.009, 24.195], [9.939, 4.052, 24.566], [6.442, 0.172, 23.093], [3.035, 5.153, 20.835], [10.357, 2.42, 20.328], [2.128, 8.156, 18.464], [8.575, 1.439, 19.817], [8.723, 5.055, 18.296], [1.19, 2.76, 24.198], [2.289, 2.238, 19.621], [2.941, 5.422, 23.099], [9.935, 9.302, 24.566], [5.881, 8.048, 20.189], [0.312, 7.368, 18.139], [3.051, 10.235, 10.838], [5.553, 9.446, 16.579], [2.262, 1.268, 16.058], [9.171, 6.609, 16.131], [2.218, 7.886, 14.722], [10.33, 5.129, 13.857], [7.534, 10.028, 14.936], [2.912, 9.274, 17.057], [7.518, 3.474, 16.325], [9.176, 1.561, 15.451], [10.211, 3.606, 16.401], [0.628, 3.751, 11.723], [6.954, 5.485, 16.786], [0.797, 2.559, 14.381], [5.828, 10.176, 13.342], [8.799, 6.879, 13.927], [5.004, 2.981, 20.205]]}, "structure_after_r2SCAN": {"cell_angstrom": [10.5, 10.5, 30.0], "elements": "O O O O O O O O O O Si O O Si O Si O Si Si Si O O Si O Si Si O O O O O O O O O Si Si Si Si O O O O Si Si Si Si O O O O O O Si O Si Si Si O Si Si O O O Si O O O O O O O O O Hf O O Hf O O O O Hf Hf O Hf Hf O O O O O O O Hf Hf Hf O O O Hf O O O O Hf O O O O O Hf Hf O O O O Hf O O O Hf Hf O O Hf Hf O O O Hf O Hf O O Hf Hf O Hf O Hf O O O Sr Sr O O Sr O O O O O O O Eu Sr Sr Eu Sr", "tags": "11111101011001100110110011000111111010000000110010101101010001010100000021221212222211112112111112211221111222121222221121212211222221111121221111111111111111111", "positions_angstrom": [[1.876, 5.988, 12.242], [4.776, 7.959, 14.431], [9.767, 9.402, 16.252], [2.11, 9.582, 12.948], [9.674, 5.904, 11.538], [3.953, 2.56, 17.368], [4.453, 9.65, 7.14], [10.171, 0.03, 13.81], [8.537, 1.467, 6.691], [8.001, 7.236, 10.17], [3.391, 5.393, 11.998], [7.376, 3.233, 5.378], [0.946, 4.693, 7.38], [3.717, 2.084, 15.751], [5.566, 0.284, 10.987], [6.876, 3.673, 9.301], [5.668, 2.308, 6.903], [8.907, 2.612, 16.567], [1.874, 3.017, 10.911], [7.638, 4.477, 6.419], [7.584, 4.644, 10.384], [6.995, 2.116, 9.72], [7.037, 1.801, 6.163], [3.736, 7.984, 9.199], [0.505, 9.536, 12.801], [9.776, 10.062, 9.918], [4.227, 7.091, 6.792], [0.634, 2.072, 6.971], [2.06, 8.692, 7.273], [8.255, 9.734, 10.363], [4.248, 5.552, 13.347], [4.236, 6.246, 10.937], [8.99, 1.735, 17.928], [0.163, 10.106, 11.268], [0.058, 8.057, 13.253], [10.15, 5.696, 7.404], [7.45, 8.469, 11.028], [1.544, 3.213, 7.709], [5.978, 0.838, 9.55], [6.539, 0.26, 5.786], [0.088, 8.867, 9.105], [5.784, 6.479, 8.768], [7.687, 3.846, 7.917], [4.573, 2.698, 8.029], [5.163, 6.38, 14.448], [4.967, 7.209, 9.944], [0.469, 8.68, 7.523], [9.09, 5.178, 6.278], [5.836, 8.315, 10.698], [5.279, 3.87, 8.944], [7.618, 8.374, 12.59], [10.352, 9.984, 6.748], [3.174, 3.973, 11.258], [9.131, 10.397, 15.124], [9.738, 0.863, 8.878], [0.419, 5.218, 12.365], [5.798, 6.813, 7.161], [8.703, 5.828, 10.256], [4.536, 1.378, 8.985], [9.944, 0.983, 7.278], [3.575, 8.362, 7.61], [6.748, 6.054, 14.433], [6.461, 5.6, 6.332], [2.095, 1.635, 11.603], [6.073, 9.755, 7.003], [3.176, 3.492, 15.176], [9.519, 5.755, 8.897], [6.605, 8.215, 6.851], [3.15, 3.108, 7.368], [6.627, 10.364, 8.418], [1.504, 2.949, 9.297], [10.481, 7.232, 7.006], [4.835, 1.116, 22.726], [10.234, 4.98, 20.856], [1.333, 7.837, 24.116], [1.33, 9.091, 22.533], [8.407, 9.706, 18.908], [6.581, 5.252, 23.016], [4.658, 0.082, 18.686], [1.335, 6.365, 22.728], [6.581, 3.878, 24.486], [8.329, 9.093, 22.533], [10.082, 5.254, 23.016], [4.834, 2.585, 24.118], [1.499, 10.07, 18.91], [1.381, 3.91, 20.248], [0.143, 5.354, 17.086], [6.433, 5.329, 20.834], [8.332, 6.368, 22.726], [3.433, 6.502, 18.202], [1.569, 4.503, 18.395], [1.335, 3.839, 22.536], [6.629, -0.054, 20.876], [7.167, 7.669, 17.258], [2.898, 0.689, 17.905], [1.266, 0.674, 20.525], [3.378, 4.756, 17.013], [3.084, 1.438, 24.543], [3.082, 3.878, 24.494], [4.804, 1.064, 15.176], [8.343, 4.902, 20.145], [10.078, 1.439, 24.543], [3.084, 6.689, 24.544], [8.632, 7.085, 19.731], [1.849, 5.771, 16.12], [9.026, 8.118, 17.63], [5.188, 4.852, 18.47], [6.582, 9.129, 24.491], [8.333, 1.121, 22.717], [4.832, 6.367, 22.724], [3.153, 0.092, 21.013], [10.08, 0.003, 23.017], [4.652, 6.218, 19.894], [6.581, 6.686, 24.543], [10.082, 6.689, 24.542], [4.838, 9.092, 22.531], [4.829, 3.84, 22.535], [3.082, 0.003, 23.016], [3.438, 8.026, 20.114], [4.751, 5.727, 15.904], [1.331, 1.116, 22.733], [4.781, 9.536, 20.407], [4.834, 7.837, 24.116], [9.908, -0.093, 20.92], [3.083, 9.13, 24.485], [8.332, 2.587, 24.112], [7.888, 8.669, 20.5], [7.623, 2.917, 20.021], [8.332, 3.845, 22.53], [6.587, 1.436, 24.54], [8.331, 7.837, 24.117], [10.081, 3.88, 24.487], [6.585, 0.0, 23.015], [3.16, 5.016, 20.772], [10.481, 2.284, 20.246], [2.226, 8.059, 18.466], [8.718, 1.322, 19.769], [8.838, 4.92, 18.273], [1.332, 2.588, 24.12], [2.409, 2.113, 19.588], [3.083, 5.25, 23.02], [10.077, 9.13, 24.488], [6.008, 7.931, 20.109], [0.42, 7.292, 18.1], [3.078, 10.231, 10.85], [5.668, 9.4, 16.565], [2.321, 1.181, 16.052], [9.263, 6.539, 16.145], [2.256, 7.912, 14.791], [10.354, 5.088, 13.837], [7.614, 9.931, 14.922], [3.025, 9.157, 17.049], [7.545, 3.373, 16.293], [9.217, 1.499, 15.404], [10.25, 3.537, 16.35], [0.616, 3.754, 11.677], [6.942, 5.401, 16.8], [0.844, 2.498, 14.337], [5.865, 10.174, 13.351], [8.808, 6.873, 13.951], [5.147, 2.867, 20.073]]}, "run_times": ["melt and quench of 2 cells with the learned potential PET-MAD, 64 runs (161 atoms): 1,931 to 5,747 s each on 4 vCPUs (AMD EPYC, Intel Xeon).", "r²SCAN relaxation in VASP, 128 runs (161 atoms): 1,063 to 5,224 s each on 16 vCPUs (AMD EPYC, Intel Xeon).", "HSE06 single point in VASP, 4 runs (161 atoms): 1,303 to 2,457 s each on 16 vCPUs (AMD EPYC, Intel Xeon)."]}